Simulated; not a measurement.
{"formula": "YMg5Rh", "space_group": "Cmcm", "property": "surface energy and work function", "of": {"face": "(0 0 1)", "terminations": ["Mg, with Mg at 1.08 Å and Mg at 2.03 Å beneath it as cut", "Mg, with Mg at 0.96 Å and YRh at 2.47 Å beneath it as cut"]}, "method": {"name": "r²SCAN on a slab", "program": "dft", "known_error": "In our r²SCAN tests, work functions were 0.2 eV too low on average and up to 0.7 (37 faces of 16 crystals), and five elements' mean surface energies within 21% of measurement; compounds' are untested."}, "notes": ["The surface stress is rough: in our test on one face of a metal, it went from 0.8 to 1.9 N/m with the mesh and the thickness.", "The cut breaks 42.0 Mg–Mg (3.11 to 3.28 Å) and 4.7 Y–Mg (3.73 Å) bonds per nm², for the two new faces together.", "The slab's two sides differ, so its energy and stress are their means, and any pair of numbers is in the order of the terminations.", "The slab is bare and stoichiometric. A learned potential (PET-OMat) chose its cut and starting positions, from which r²SCAN relaxed it, with its middle held. A reconstruction may have been missed, and no other thickness was tried."], "structure": {"cell": {"a": 4.267, "b": 10.046, "c": 14.2}, "sites": [["Y", "4c", 0, 0.1132, 0.25], ["Mg", "4a", 0, 0, 0], ["Mg", "8f", 0, 0.2953, 0.5758], ["Mg", "8f", 0, 0.4002, 0.1432], ["Rh", "4c", 0, 0.8197, 0.25]], "relaxed_in": "r²SCAN", "starting_structure": "a guess, made by putting other elements into another crystal's structure, and relaxing or resizing it with learned potentials", "slab": {"atoms": 14, "thickness_A": 14.2, "surface_cell": {"a": 4.27, "b": 5.46, "gamma": 67.0}}}, "values": {"mean_surface_energy_J_per_m2": 0.96, "work_function_eV": [3.57, 3.28], "mean_tensile_surface_stress_averaged_over_directions_N_per_m": 0.4, "outer_atoms_move_out_from_slab_middle_A": [{"Mg": -0.17}, {"Mg": -0.09}]}, "ground_state": {"method": "r²SCAN", "program": "dft", "energy_above_hull_meV_per_atom": 0, "magnetic_order": "none"}, "notes_on_the_results": {"notes": ["Another cut of this face gives 0.96 J/m²."]}, "run_times": {"this_property": ["The learned potential PET-OMat, first guess at the structure, which DFT may not use (14 atoms): 11 s on 4 vCPUs (Intel Xeon).", "The learned potential PET-OMat, screening and relaxations of candidate slabs, 3 runs (at most 112 atoms): from 35 s (1 face) to 6.5 min (13 faces) on 16 vCPUs, summing to 7.7 min.", "r²SCAN relaxation in a fixed cell, 5 runs (cell with vacuum): from 16 s (14 atoms, 81 k-points, 4 steps) to 63 s (84 atoms, 12 k-points, 5 steps) on 16 vCPUs, summing to 3.5 min.", "r²SCAN single point, 9 runs: from 13 s (14 atoms, 676 k-points) to 70 s (84 atoms, 24 k-points, cell with vacuum) on 16 vCPUs, summing to 5.5 min.", "Together these used 4.5 vCPU-hours.", "These runs were for 5 cuts of its faces together."]}}